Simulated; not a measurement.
{"step": "Si• + HF → Si–F + H", "site": "a dangling bond on Si, backed by three O", "place": "3.3 Å into the amorphous SiO₂ from interface 1, Si(001) under SiO₂", "stack": "SiO₂ on Si(001) (model 4)", "series": ["a molecule that passivates one dangling bond and frees an H atom (at H128, a dangling bond on Si, backed by three O) in a stack of SiO₂ on Si(001) (model 4), by the molecule"], "model": "The clean cell has 280 atoms and is 11.5 × 11.5 Å in the plane. It repeats 18 Å of Si and 16 Å of amorphous SiO₂, with no vacuum. In the plane the Si has r²SCAN's lattice constant (a = 5.444 Å). The film is one small, fully bonded network of about 2.2 g/cm³, which stands in for the glass. The channel's atoms with one, two and three bonds to O number 1, 5 and 6 at interface 1, and 3, 2 and 6 at interface 2. The cell is one of 48 networks that were annealed by switching bonds under a model of springs, with six H atoms on chosen sorts of site. The learned potential PET-MAD relaxed the lowest, and r²SCAN chose among eight for a low energy, a clean gap, a small field in the channel and a usual density. The cell was aged until 47 anneals and pushes with PET-MAD proposed nothing that r²SCAN put 0.01 eV lower. r²SCAN then relaxed its atoms and its period. A real interface has many local structures, and this is only one.", "method": "Plane-wave PAW DFT in our DFT code, with waves that fade out about a cutoff of 510 eV and end at 561, the one k-point (¼, ¼, ¼) and 0.01 eV of Gaussian smearing. A model of springs sketched routes for this step, with its possible partners and the sides from which they meet. A learned potential followed those, and proposed 3 routes. The meta-GGA r²SCAN took a single point at each one's top, and relaxed the ends of each, with all atoms free in a fixed lattice. It ran a climbing-image nudged elastic band of five inner images on 3 of them, and the one with about the lowest top is given, with a preference for the named bonds and for low ends. The screened hybrid HSE06 then relaxed that route's ends and band again. The values in the double range-separated hybrid HISS and the long-range corrected hybrid LC-ωPBE are single points on HSE06's structures. The values in r²SCAN+rVV10 and the GGA RPBE are single points on r²SCAN's structures. The periodic images of each stage's fitted dipole are removed by this study's own model of layered dielectrics. Every functional's start, top and end were solved with a search for lower electronic states. This is one step at one site of one model, and another mechanism can be lower. The energies have no vibrations, tunnelling or temperature.", "known_errors": "Against 10 measured activation energies of H₂'s reaction with dangling bonds and of the H's loss, with zero-point terms, HSE06 was 0.35 eV off on average (16% of their size). That missed our marks, but beat predicting no change between like cases. The others' mean misses were: HISS 0.36 eV (17%), r²SCAN 0.39 eV (18%). At the Si and Ge of a channel, its barriers counted from H₂ in the gas were on average 0.33 eV too low (21%), and its energies to free an H atom 0.48 eV too high (18%). Some of the measured barriers count from H₂ dissolved in the oxide, which could move that first error by 0.1 eV (6%) either way. Those are all in Si, SiGe, SiC or SiO₂, and no other material's, passivant's or step's energy was checked. In 162 cases drawn at random, a wider search from another seed found a top over 0.1 eV lower in r²SCAN for 11, by up to 1.05 eV (65% of its barrier). In 124 cases, VASP's r²SCAN barrier on the same structures differed by 0.01 eV on average (0.9%). A site alone was relaxed once from the clean stack's structure, with no search for lower forms. ", "notes": ["In HSE06 and r²SCAN the H that is given off ends bonded to O255, and not as a free atom.", "In r²SCAN another route's start, with the reactants placed otherwise, lies 0.14 eV under this one's, so the barrier from there is that much higher.", "In HSE06, HISS, LC-ωPBE, r²SCAN, r²SCAN+rVV10 and RPBE the end has an electron in the stack's own bands, or on atoms further from the site. Its energy then may depend on this thin cell, so no barrier or reaction energy uses it."], "conventions": "The reaction energy is the end's less the start's. Each is this route's own local minimum, with the reactants or the products side by side, and their lowest form can lie well under it. Atoms keep their numbers in the clean stack, but for added ones and the site's own H, which follow those, and z runs across the layers. Each near atom is given in one periodic image, so a bond may cross the cell's edge. An IAO charge is an atom's charge in our DFT code's intrinsic atomic orbitals.", "bonds_in_HSE06": {"broken": ["F281–H282"], "formed": ["Si127–F281", "O255–H282"]}, "barrier_eV": {"HSE06": 0.7, "HISS": 0.88, "LC-ωPBE": 1.12, "r²SCAN": 0.58, "r²SCAN+rVV10": 0.56, "RPBE": 0.49}, "eV over the neutral dangling bond alone and HF in the gas": {"start": {"HSE06": 0.08, "HISS": 0.05, "LC-ωPBE": 0.1, "r²SCAN": -0.08, "r²SCAN+rVV10": -0.23, "RPBE": 0.34}, "top": {"HSE06": 0.78, "HISS": 0.93, "LC-ωPBE": 1.22, "r²SCAN": 0.5, "r²SCAN+rVV10": 0.33, "RPBE": 0.83}}, "eV over the neutral passivated site alone and a free H atom": {"start": {"HSE06": 1.04, "HISS": 1.18, "LC-ωPBE": 1.15, "r²SCAN": 0.95, "r²SCAN+rVV10": 0.87, "RPBE": 0.92}, "top": {"HSE06": 1.74, "HISS": 2.06, "LC-ωPBE": 2.26, "r²SCAN": 1.53, "r²SCAN+rVV10": 1.44, "RPBE": 1.41}}, "reaction_energy_between_the_separated_parts_eV": {"HSE06": -0.96, "HISS": -1.12, "LC-ωPBE": -1.05, "r²SCAN": -1.04, "r²SCAN+rVV10": -1.11, "RPBE": -0.58}, "agreement_of_the_functionals": {"spread_of_the_barrier": "0.63 eV, or 90% of HSE06's barrier"}, "paths": {"HSE06": {"distance_along_it_angstrom": [0.0, 0.67, 1.48, 2.08, 2.56, 3.07, 3.5], "uncorrected_energy_eV": [0.0, 0.06, 0.2, 0.71, -0.61, -1.19, -1.22], "lengths_angstrom": {"Si127–F281": [3.08, 2.79, 2.46, 2.12, 1.73, 1.6, 1.6], "O255–H282": [1.76, 1.67, 1.6, 1.45, 1.06, 0.98, 0.98], "F281–H282": [0.93, 0.93, 0.94, 1.0, 1.44, 1.83, 1.93]}}, "r²SCAN": {"distance_along_it_angstrom": [0.0, 0.53, 1.23, 1.76, 2.36, 3.02, 3.58], "uncorrected_energy_eV": [0.0, 0.04, 0.12, 0.19, 0.59, -1.04, -1.2], "lengths_angstrom": {"Si127–F281": [3.1, 2.89, 2.62, 2.42, 2.05, 1.62, 1.6], "O255–H282": [1.76, 1.69, 1.62, 1.59, 1.37, 0.99, 0.98], "F281–H282": [0.94, 0.94, 0.94, 0.95, 1.04, 1.66, 1.92]}}}, "hydrogen's_vibrations_in_r²SCAN": {"moving_atoms_with_all_others_held": ["H282"], "harmonic_modes_per_cm": {"start": [482, 650, 3631], "top": [882, 1067, 1797], "end": [459, 1153, 3350]}, "note": "The top's unstable mode needs atoms that are held here, so it isn't among these, and the top's zero-point term keeps a mode too many.", "zero_point_energy_to_add_eV": {"barrier": {"H": -0.063, "D": -0.045}, "reverse_barrier": {"H": -0.075, "D": -0.053}, "reaction_energy": {"H": 0.012, "D": 0.009}}}, "rates": {"about": "Estimates as (kT/h) exp(−barrier/kT), with any zero-point term above, and with no entropy or tunnelling. They are for atoms that already lie as at that end, so the supply of a reactant isn't in them. A barrier under 0.15 eV has none, nor has a path with no top between its ends, or an end that is held or that lies over a dip. The isotope ratio is from the harmonic partition functions of the modes above. An error of 0.1 eV is a factor of 18 at 125 °C, and of 6 at 400 °C.", "forward at 125 °C": {"log10_per_second": {"HSE06": 4.9, "HISS": 2.6, "LC-ωPBE": -0.5, "r²SCAN": 6.4, "r²SCAN+rVV10": 6.6, "RPBE": 7.5}, "spread_in_decades": 8.0, "rate_over_that_with_D_for_every_moving_H": 2.0}, "forward at 400 °C": {"log10_per_second": {"HSE06": 8.4, "HISS": 7.0, "LC-ωPBE": 5.2, "r²SCAN": 9.3, "r²SCAN+rVV10": 9.4, "RPBE": 10.0}, "spread_in_decades": 4.8, "rate_over_that_with_D_for_every_moving_H": 1.5}}, "electrons_in_HSE06": {"gap of Si, eV": 1.13, "start": {"iao_charges": {"F281": -0.5, "H282": 0.45, "Si127": 1.39}, "hirshfeld_spins": {"Si127": 0.65}, "localised orbitals over the valence edge of Si": [{"eV": -0.36, "spin": "up", "filling": 1.0, "largest_shares": {"Si127": 0.59, "O248": 0.11, "O212": 0.1}}]}, "top": {"iao_charges": {"F281": -0.46, "H282": 0.44, "Si127": 1.64}, "hirshfeld_spins": {"Si127": 0.26, "F281": 0.05, "O212": 0.04}, "localised orbitals over the valence edge of Si": [{"eV": 1.57, "spin": "up", "filling": 0.91, "largest_shares": {"Si127": 0.22, "F281": 0.07, "O212": 0.06, "O248": 0.04}}, {"eV": 1.59, "spin": "up", "filling": 0.09, "largest_shares": {"Si127": 0.25, "F281": 0.08, "O212": 0.07, "O248": 0.04}}]}, "end": {"iao_charges": {"F281": -0.54, "H282": 0.43, "Si127": 1.9}, "hirshfeld_spins": {"Si143": 0.02, "Si98": 0.01, "Si99": 0.01, "Si74": 0.01}}}, "ends_in_HSE06": {"start": [{"atom": "F281", "bonds_angstrom": {"H282": 0.931}}, {"atom": "H282", "bonds_angstrom": {"F281": 0.931}}, {"atom": "Si127", "bonds_angstrom": {"O280": 1.627, "O212": 1.637, "O248": 1.651}, "bond_angles_degrees": [107.4, 109.9, 110.0]}], "end": [{"atom": "F281", "bonds_angstrom": {"Si127": 1.6}}, {"atom": "H282", "bonds_angstrom": {"O255": 0.981}}, {"atom": "Si127", "bonds_angstrom": {"F281": 1.6, "O280": 1.604, "O212": 1.606, "O248": 1.615}, "bond_angles_degrees": [103.4, 106.2, 109.8, 111.0, 112.1, 113.8]}]}, "near_atoms_in_HSE06_angstrom": {"start": {"H282": [-0.92, 0.06, -0.02], "F281": [-1.51, -0.39, 0.54], "O255": [0.01, 1.03, -1.15], "O201": [0.01, -1.5, -1.96], "Si143": [0.0, 0.06, -2.5], "Si138": [0.0, 2.57, -0.54], "O190": [2.62, 0.78, 1.29], "Si127": [0.54, -1.96, 2.21], "O177": [-1.38, 2.71, 0.3], "O271": [1.22, 2.79, 0.52], "Si7": [1.85, 2.08, 1.84], "O280": [-0.7, -1.38, 3.09], "O248": [1.97, -1.36, 2.79], "O209": [-1.87, 1.64, 2.71], "Si5": [3.11, -0.67, 1.85], "O187": [3.34, -1.75, 0.66], "Si131": [-2.29, 2.76, 1.63], "O218": [-3.83, -0.57, -1.23], "O253": [-0.09, -4.01, -1.15], "O212": [0.53, -3.59, 2.37], "O246": [-3.57, -2.42, 0.73], "Si118": [-4.27, -2.03, -0.67], "Si150": [-1.07, -0.95, 4.59], "O259": [-2.02, -4.14, 1.97], "Si175": [-0.55, -4.77, 2.16], "O223": [-0.28, -1.96, 5.55]}, "top, those over 0.1 Å from the start": {"H282": [0.0, 0.0, 0.0], "F281": [-0.18, -0.59, 0.78], "O255": [0.08, 0.96, -1.09], "O248": [1.9, -1.3, 2.7]}, "end, those over 0.1 Å from the start": {"H282": [0.13, 0.26, -0.32], "F281": [0.28, -1.31, 0.8], "O255": [0.08, 0.91, -1.04], "Si143": [-0.01, -0.02, -2.62], "O212": [0.47, -3.49, 2.24]}}, "other_routes_in_r²SCAN": ["Its top lies 0.11 eV over the given one's.", "Its top lies 0.12 eV over the given one's."], "run_times": ["r²SCAN relaxation in our DFT code (280 atoms): 58 s on 16 vCPUs (AMD EPYC).", "r²SCAN single point with a search for lower states in our DFT code, 5 runs (280 to 281 atoms): 129 to 1,341 s each on 16 vCPUs (AMD EPYC, Intel Xeon).", "sketches of the reaction's routes from a model of springs: 6 s on 2 vCPUs (AMD EPYC).", "searches for saddles and their ends with a learned potential, and not DFT (281 atoms): 173 s on one shared H100.", "r²SCAN single point in our DFT code, 3 runs (281 atoms): 97 to 379 s each on 16 vCPUs (AMD EPYC, Intel Xeon).", "r²SCAN relaxation of a reaction's end in our DFT code, 8 runs (279 to 281 atoms): 86 to 566 s each on 16 vCPUs (AMD EPYC, AMD EPYC 9755, Intel Xeon, Intel Xeon 6975P-C).", "r²SCAN elastic band in our DFT code, 3 runs (281 atoms): 2,545 to 3,521 s each on 32 vCPUs (AMD EPYC, Intel Xeon).", "r²SCAN single point with a search for lower states in our DFT code (279 atoms): 17 s on one H100.", "HSE06 relaxation in our DFT code (280 atoms): 356 s on 16 vCPUs (AMD EPYC).", "HSE06 single point with a search for lower states in our DFT code, 6 runs (279 to 281 atoms): 36 to 69 s each on one H100.", "HSE06 relaxation of a reaction's end in our DFT code, 2 runs (281 atoms): 461 to 472 s each on 32 vCPUs (AMD EPYC).", "HSE06 elastic band in our DFT code (281 atoms): 592 s on one H100.", "HSE06 relaxation of a reaction's end in our DFT code, 2 runs (279 to 280 atoms): 14 to 24 s each on one H100.", "HISS single point with a search for lower states in our DFT code, 5 runs (279 to 281 atoms): 51 to 108 s each on one H100.", "HISS single point with a search for lower states in our DFT code (280 atoms): 61 s on one H200.", "RPBE single point with a search for lower states in our DFT code, 5 runs (280 to 281 atoms): 82 to 602 s each on 16 vCPUs (AMD EPYC, Intel Xeon).", "RPBE single point with a search for lower states in our DFT code (279 atoms): 12 s on one H100.", "r²SCAN+rVV10 single point with a search for lower states in our DFT code, 5 runs (280 to 281 atoms): 128 to 672 s each on 16 vCPUs (AMD EPYC, Intel Xeon).", "r²SCAN+rVV10 single point with a search for lower states in our DFT code (279 atoms): 18 s on one H100.", "LC-ωPBE single point with a search for lower states in our DFT code, 5 runs (279 to 281 atoms): 85 to 114 s each on one H100.", "LC-ωPBE single point with a search for lower states in our DFT code (280 atoms): 78 s on one H200.", "r²SCAN displacements of hydrogen in our DFT code, 3 runs (281 atoms): 456 to 1,606 s each on 16 vCPUs (AMD EPYC, Intel Xeon)."]}